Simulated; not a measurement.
{"formula": "PdPt3Sb2", "space_group": "C2/m", "property": "Mössbauer parameters", "of": {"nucleus": "121Sb"}, "method": {"name": "r²SCAN", "program": "dft", "known_error": "In our tests its isomer shifts missed 16 measured ones by 0.5 mm/s on average, and its quadrupole couplings missed 83 measured ones of various elements, three of them Sb's, by 10% in the median."}, "notes": ["The parameters are for atoms at rest. Velocities are for the γ ray of 37.13 keV. The coupling is eQVzz, for the ground level's tabulated quadrupole moment Q of −543 mb (Stone, IAEA, INDC(NDS)-0833, 2021). A site's number counts its element's sites in the structure's order.", "The isomer shift is against InSb, from the density at the nucleus by a straight line that is fitted to the measured shifts of 16 sites. In our tests that line put InSb itself at +0.47 mm/s, and not at zero. How well it ranks similar crystals hasn't been tested.", "Spin–orbit coupling is left out, which can move the gradients at and beside Pt and Sb. In our tests it moved some heavy elements' by next to nothing, and Bi's in Bi₂Se₃ by over half."], "values": {"sites": {"Sb1": {"isomer_shift_mm_per_s": 1.0, "quadrupole_coupling_mm_per_s": 3.71, "Vzz_1e21_V_per_m2": -8.46, "asymmetry": 0.57, "Vzz_axis": "towards a neighbouring Pt"}, "Sb2": {"isomer_shift_mm_per_s": 0.89, "quadrupole_coupling_mm_per_s": -6.86, "Vzz_1e21_V_per_m2": 15.6, "asymmetry": 0.06, "Vzz_axis": "at 85° to its shortest bond (to Pt)"}}, "mean_isomer_shift_mm_per_s": 0.94}, "structure": {"cell": {"a": 15.998, "b": 4.079, "c": 6.751, "beta": 97.62}, "sites": [["Pd", "4i", 0.1432, 0, 0.246], ["Pt", "4i", 0.0595, 0, 0.6653], ["Pt", "4i", 0.3289, 0, 0.4663], ["Pt", "4i", 0.3675, 0, 0.0478], ["Sb", "4i", 0.2279, 0, 0.7756], ["Sb", "4i", 0.468, 0, 0.7554]], "relaxed_in": "r²SCAN", "starting_structure": "a calculated one from the Alexandria database"}, "ground_state": {"method": "r²SCAN", "program": "dft", "energy_above_hull_meV_per_atom": 94, "magnetic_order": "none"}, "notes_on_the_results": {"notes": ["By Löwdin's projections, Sb1's valence shell holds 1.64 s and 3.31 p electrons, of which the p orbital along the axis of Vzz holds 1.13 electrons, and the two across it 1.09 each on average; Sb2's valence shell holds 1.62 s and 3.23 p electrons, of which the p orbital along the axis of Vzz holds 1.01 electrons, and the two across it 1.11 each on average. These counts move charge from anions to cations, so they compare only between sites with like neighbours, and to about 0.03 electron. In our tests an imbalance of under 0.2 electron followed the gradient poorly. In a few test crystals an s electron was worth about −19 mm/s of shift, and a p electron +1."]}, "run_times": {"this_property": ["r²SCAN single point with electric field gradients, 2 runs (12 atoms): 24 s (480 k-points) and 30 s (960 k-points) on 16 vCPUs (Intel Xeon).", "r²SCAN single point (12 atoms, 450 k-points): 31 s on 16 vCPUs (Intel Xeon).", "Together these used 23 vCPU-minutes."]}}